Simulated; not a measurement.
{"material": "amorphous Si₆₆Zr₂₅Al₉ oxide", "family": "silicate glasses and oxynitrides", "design": {"base": "Si", "second": "Zr", "second_percent": 25, "third": "Al", "third_percent": 9, "fourth": null, "fourth_percent": 0, "nitrogen": 0}, "nominal_atomic_percent": {"Al": 3.05, "O": 66.16, "Si": 22.34, "Zr": 8.46}, "method": "One cell of this glass, which learned potentials quenched from the melt and DFT then relaxed. One cell's values scatter about the glass's. Springs kept the hot anions from pairing. So fast a quench leaves more disorder than a real glass has, and the composition may really crystallise or unmix. VASP then calculated the cells in r²SCAN+rVV10 at one k-point, without spin. A cell counts as relaxed if no force is over 0.15 eV/Å. A learned potential proposes how the ions follow a strain or a field, and directions in which it slides are pinned. That can leave one cell's modulus a fifth too high. The moduli are Voigt's averages, an upper bound. Neighbours are counted within 1.32 times the cation's usual distance to its three nearest anions, and their means are over the cations. The mean bond length averages each kind of bond's median. The formation energy is from the elements' crystals and molecules, whose runs had their own cutoff and k-meshes, with no correction. The electrons' responses are plain r²SCAN's. The spectrum is of independent electrons on a finer mesh, with the empty bands raised by HSE06's shift. Tauc's line is fitted where α is 30,000 to 200,000 per cm, and no gap is given where it ends well below the cells' lowest transitions. The index is at 633 nm, from ε∞ in a finite field, with that spectrum's dispersion.", "check_against_measurements": {"summary": "Against measurements on dense films and bulk glasses of oxides and oxynitrides, this method's mean error, and its root-mean-square error in a change, were: density 1% low and 5% (45 cases); Young's modulus 18% low and 21% (29 cases); index 1% high and 3% (34 cases); dielectric constant κ 3% low and 37% (76 cases); Tauc gap 13% low and 23% (31 cases, and 1 with no value). Over amorphous materials of all sorts, they were 1% high and 2% for 50 bond lengths, and 1% high and 13% for 53 coordination numbers. No formation energy or thermal conductivity was compared.", "properties": {"density": {"bar": "met", "least_change_taken_as_resolved": "12%"}, "Young's modulus": {"bar": "missed, with an error in a change of 21% (23% among films), against a bar of 11% and 64% for predicting no change", "least_change_taken_as_resolved": "26%"}, "refractive index": {"bar": "missed, with an error in a change of 4.1% among films, against a bar of 3.5% and 19% for predicting no change", "least_change_taken_as_resolved": "7%"}, "dielectric constant κ": {"bar": "missed, with an error in a change of 37% (45% among films), against a bar of 15% and 90% for predicting no change", "least_change_taken_as_resolved": "57%"}, "Tauc gap": {"bar": "missed, with an error in a change of 23%, against a bar of 9% and 39% for predicting no change", "least_change_taken_as_resolved": "26%"}, "mean bond length": {"bar": "missed, with an error in a change of 2.7% among films, against a bar of 2% and 22% for predicting no change", "least_change_taken_as_resolved": "4%"}, "mean coordination number": {"bar": "missed, with an error in a change of 13% (15% among films), against a bar of 10% and 69% for predicting no change", "least_change_taken_as_resolved": "17%"}}}, "atoms_in_the_cell": {"Al": 4, "O": 66, "Si": 22, "Zr": 8}, "density_g_per_cm3": 2.899, "youngs_modulus_gpa": 68.556, "mean_coordination": 4.382, "mean_bond_length_angstrom": 1.771, "formation_energy_ev_per_atom": -3.119, "bulk_modulus_gpa": 47.608, "shear_modulus_gpa": 27.205, "failures": [], "structure_from_the_learned_potential": {"cubic_cell_side_angstrom": 11.341, "positions_angstrom": {"Al": [[1.968, 7.308, 0.003], [8.206, 4.79, 4.772], [5.419, 2.369, 2.52], [2.186, 10.187, 6.334]], "O": [[6.382, 1.444, 1.419], [4.148, 3.286, 1.514], [7.225, 3.909, 10.035], [0.115, 5.277, 2.982], [5.638, 4.339, 7.96], [5.668, 8.84, 10.657], [4.942, 7.977, 4.602], [8.912, 1.128, 2.848], [0.81, 6.608, 6.82], [0.72, 4.153, 9.329], [9.182, 2.068, 11.096], [6.805, 5.056, 5.698], [1.514, 10.206, 0.577], [9.434, 5.139, 8.728], [9.63, 7.533, 7.55], [4.833, 0.692, 5.946], [7.094, 1.256, 4.722], [4.329, 1.52, 3.563], [6.836, 6.34, 9.212], [7.357, 11.018, 10.709], [0.933, 7.546, 1.38], [2.805, 5.544, 2.407], [2.442, 3.876, 7.351], [7.361, 9.175, 8.691], [9.385, 8.731, 4.933], [0.674, 9.313, 6.254], [2.708, 11.002, 4.914], [6.055, 5.675, 1.513], [9.575, 0.512, 5.11], [1.217, 7.564, 4.345], [8.757, 10.207, 1.724], [2.787, 0.511, 10.238], [4.818, 5.01, 10.391], [11.067, 4.497, 0.328], [8.467, 4.365, 1.18], [5.608, 8.702, 2.022], [2.587, 2.155, 5.444], [1.326, 8.314, 10.098], [1.967, 4.672, 4.826], [10.469, 9.396, 11.203], [8.169, 8.535, 10.984], [1.989, 3.081, 0.057], [9.292, 6.053, 5.597], [4.425, 3.984, 5.62], [4.094, 10.322, 0.593], [2.677, 1.024, 1.486], [0.072, 10.166, 3.153], [5.773, 10.365, 4.081], [2.583, 10.935, 7.797], [7.394, 7.94, 6.39], [3.701, 7.586, 0.488], [7.007, 10.589, 6.434], [0.537, 10.791, 9.513], [4.628, 6.337, 6.636], [8.264, 5.606, 3.188], [3.362, 9.287, 3.002], [2.875, 8.336, 6.259], [5.143, 8.889, 7.142], [11.226, 3.598, 7.006], [1.204, 1.733, 8.458], [8.919, 3.206, 4.741], [6.549, 3.622, 3.028], [2.142, 5.608, 11.03], [1.721, 3.197, 2.683], [9.365, 6.226, 11.017], [9.577, 7.786, 1.887]], "Si": [[8.956, 7.664, 6.043], [7.053, 9.549, 10.271], [1.642, 4.756, 3.226], [1.106, 3.256, 8.012], [0.605, 9.64, 10.634], [4.747, 8.855, 0.641], [7.229, 4.794, 2.18], [1.8, 0.325, 8.957], [4.44, 7.826, 6.131], [2.848, 3.704, 5.785], [6.165, 0.073, 5.296], [2.622, 2.627, 1.486], [8.657, 1.664, 4.393], [6.087, 4.88, 9.414], [1.133, 4.346, 10.888], [6.723, 9.189, 7.173], [1.263, 7.852, 5.924], [3.594, 1.013, 4.898], [5.435, 4.919, 6.469], [4.908, 9.131, 3.449], [2.796, 11.221, 0.376], [9.267, 8.944, 0.836]], "Zr": [[10.58, 5.452, 7.123], [8.102, 0.844, 0.902], [1.448, 8.787, 2.808], [4.202, 5.383, 0.892], [10.042, 5.836, 1.711], [9.106, 3.954, 10.583], [8.637, 7.0, 9.368], [9.638, 10.396, 3.759]]}}, "structure_relaxed_by_dft": {"cubic_cell_side_angstrom": 11.288, "positions_angstrom": {"Al": [[1.896, 7.219, 11.258], [8.18, 4.815, 4.741], [5.396, 2.399, 2.507], [2.192, 10.115, 6.284]], "O": [[6.354, 1.477, 1.41], [4.099, 3.268, 1.495], [7.19, 3.899, 10.046], [0.086, 5.234, 3.038], [5.637, 4.28, 7.947], [5.564, 8.819, 10.572], [4.97, 7.876, 4.58], [8.938, 1.193, 2.79], [0.842, 6.551, 6.837], [0.678, 4.103, 9.285], [9.195, 2.087, 11.016], [6.804, 5.056, 5.704], [1.493, 10.06, 0.556], [9.367, 5.136, 8.679], [9.632, 7.536, 7.519], [4.847, 0.716, 5.903], [7.105, 1.227, 4.627], [4.294, 1.553, 3.536], [6.814, 6.323, 9.178], [7.299, 10.989, 10.655], [0.799, 7.379, 1.326], [2.766, 5.543, 2.421], [2.452, 3.869, 7.352], [7.324, 9.137, 8.656], [9.368, 8.719, 4.903], [0.669, 9.259, 6.239], [2.724, 10.938, 4.877], [6.028, 5.719, 1.474], [9.597, 0.543, 5.057], [1.147, 7.49, 4.333], [8.71, 10.223, 1.699], [2.771, 0.464, 10.211], [4.774, 5.011, 10.347], [11.024, 4.487, 0.351], [8.458, 4.439, 1.165], [5.579, 8.621, 1.999], [2.568, 2.137, 5.449], [1.248, 8.208, 10.004], [1.981, 4.666, 4.84], [10.359, 9.338, 11.101], [8.04, 8.493, 10.983], [1.936, 3.002, 0.063], [9.282, 6.049, 5.569], [4.435, 3.943, 5.6], [4.064, 10.28, 0.674], [2.583, 0.979, 1.515], [0.12, 10.089, 3.11], [5.715, 10.3, 4.049], [2.598, 10.841, 7.758], [7.384, 7.894, 6.367], [3.603, 7.562, 0.493], [7.009, 10.542, 6.376], [0.523, 10.724, 9.45], [4.601, 6.285, 6.65], [8.215, 5.663, 3.186], [3.317, 9.134, 3.016], [2.87, 8.281, 6.186], [5.127, 8.854, 7.094], [11.184, 3.548, 6.947], [1.231, 1.703, 8.414], [8.893, 3.233, 4.719], [6.513, 3.672, 2.991], [2.149, 5.532, 10.966], [1.701, 3.177, 2.701], [9.413, 6.293, 10.947], [9.504, 7.826, 1.937]], "Si": [[8.95, 7.653, 6.015], [6.97, 9.519, 10.225], [1.619, 4.733, 3.249], [1.107, 3.219, 7.97], [0.558, 9.551, 10.545], [4.687, 8.799, 0.64], [7.21, 4.852, 2.157], [1.808, 0.291, 8.91], [4.434, 7.762, 6.104], [2.857, 3.684, 5.785], [6.163, 0.073, 5.236], [2.581, 2.585, 1.5], [8.669, 1.691, 4.339], [6.066, 4.864, 9.395], [1.119, 4.288, 10.84], [6.708, 9.153, 7.13], [1.25, 7.793, 5.912], [3.586, 1.014, 4.874], [5.433, 4.881, 6.465], [4.88, 9.036, 3.434], [2.746, 11.131, 0.404], [9.175, 8.925, 0.833]], "Zr": [[10.542, 5.402, 7.091], [8.076, 0.888, 0.874], [1.408, 8.647, 2.759], [4.17, 5.365, 0.904], [10.065, 5.898, 1.701], [9.091, 3.973, 10.53], [8.61, 7.028, 9.321], [9.625, 10.368, 3.715]]}}, "run_times": ["melt and quench on the learned potential PET-MAD-S 1.6 (with VASP's single points, to correct its pressure), 6 runs (98 to 101 atoms): 6,427 to 9,615 s each on 4 vCPUs (AMD EPYC).", "r²SCAN+rVV10 relaxation in VASP, 6 runs (98 to 101 atoms): 264 to 977 s each on 16 vCPUs (AMD EPYC, Intel Xeon).", "r²SCAN response to a field in VASP, 4 runs (100 to 101 atoms): 894 to 5,492 s each on 16 vCPUs (AMD EPYC, Intel Xeon).", "r²SCAN+rVV10 force constants in VASP, 4 runs (100 to 101 atoms): 463 to 1,250 s each on 16 vCPUs (AMD EPYC).", "r²SCAN+rVV10 elastic constants in VASP, 6 runs (98 to 101 atoms): 596 to 1,162 s each on 16 vCPUs (AMD EPYC, Intel Xeon).", "HSE06 levels in VASP, 4 runs (100 to 101 atoms): 151 to 299 s each on 16 vCPUs (AMD EPYC, Intel Xeon).", "r²SCAN optical spectrum in VASP, 4 runs (100 to 101 atoms): 659 to 901 s each on 16 vCPUs (AMD EPYC)."]}